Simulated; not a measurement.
{"formula": "Y2GaAs", "space_group": "Cmcm", "property": "plasma frequency and Fermi velocity", "method": {"name": "r²SCAN", "program": "The DFT code and BoltzTraP2 26.3.1", "known_error": "In our tests on 28 metals, its plasma frequencies missed the measured ones by 13% in the median and were mostly too high, most of all in the magnets Fe and FeSn, at 1.7 and 2.6 times the measured."}, "notes": ["BoltzTraP2 interpolated the bands from 192 irreducible k-points. The sums over the Fermi surface are at 300 K, without spin–orbit coupling. The plasma frequency is Drude's, unscreened. All electrons are taken to have one mean free path λ, which isn't calculated. Correlations that make electrons heavier are left out."], "values": {"plasma_frequency_eV": 2.7, "rms_fermi_velocity_1e5_m_per_s": 4.23, "resistivity_times_mean_free_path_1e-16_ohm_m2": 31.3, "lowest_plasma_frequency_eV": 1.2, "highest_plasma_frequency_eV": 3.27, "resistivity_times_mean_free_path_along_best_axis_1e-16_ohm_m2": 22.3, "resistivity_times_mean_free_path_along_worst_axis_1e-16_ohm_m2": 143}, "structure": {"cell": {"a": 4.209, "b": 22.798, "c": 4.091}, "sites": [["Y", "4c", 0, 0.0649, 0.25], ["Y", "4c", 0, 0.314, 0.25], ["Ga", "4c", 0, 0.4644, 0.25], ["As", "4c", 0, 0.188, 0.25]], "relaxed_in": "r²SCAN", "starting_structure": "a calculated one from the Alexandria database"}, "ground_state": {"method": "r²SCAN", "program": "dft", "energy_above_hull_meV_per_atom": 15, "magnetic_order": "none"}, "notes_on_the_results": {"notes": ["The plasma frequency is 3.27 eV along a, 3.12 along c and 1.20 along b, with a root mean square of 2.70. On their own k-mesh, these sums have 0.38 states per eV and atom at the Fermi level.", "The resistivity times λ is 22.3 × 10⁻¹⁶ Ω m² along c, 22.8 along a and 143 along b, with a harmonic mean of 31.3."]}, "run_times": {"this_property": ["r²SCAN single point with band energies (8 atoms, 240 k-points, bands at 90 k-points): 22 s on 4 vCPUs (AMD EPYC).", "r²SCAN single point with band energies, 2 runs (8 atoms, 240 k-points): 9 s (bands at 192 k-points) and 16 s (bands at 320 k-points) on 16 vCPUs (AMD EPYC).", "BoltzTraP2, band interpolation and Boltzmann transport, 2 runs (8 atoms, 4 bands): 3 s (90 irreducible k-points) and 3 s (192 irreducible k-points) on 4 vCPUs (Intel Xeon).", "Together these used 8.5 vCPU-minutes."]}}